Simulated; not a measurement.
{"material": "amorphous Sn₇₆Ga₂₄ oxide", "family": "amorphous oxide semiconductors", "design": {"base": "Sn", "second": "Ga", "second_percent": 24, "third": null, "third_percent": 0, "fourth": null, "fourth_percent": 0}, "nominal_atomic_percent": {"Ga": 8.33, "O": 65.28, "Sn": 26.39}, "method": "One cell of this glass, which learned potentials quenched from the melt and DFT then relaxed. One cell's values scatter about the glass's. Springs kept the hot anions from pairing. So fast a quench leaves more disorder than a real glass has, and the composition may really crystallise or unmix. VASP then calculated the cells in r²SCAN+rVV10 at one k-point, without spin. A cell counts as relaxed if no force is over 0.15 eV/Å. A learned potential proposes how the ions follow a strain or a field, and directions in which it slides are pinned. That can leave one cell's modulus a fifth too high. The moduli are Voigt's averages, an upper bound. Neighbours are counted within 1.32 times the cation's usual distance to its three nearest anions, and their means are over the cations. The mean bond length averages each kind of bond's median. The formation energy is from the elements' crystals and molecules, whose runs had their own cutoff and k-meshes, with no correction. The electrons' responses are plain r²SCAN's. ε∞ is from our DFT code, by perturbation theory on a 3×3×3 mesh, with the cells as VASP had relaxed them. The ions' part of κ is VASP's, with Born charges from a finite field at one k-point. The spectrum is VASP's, of independent electrons on a 3×3×3 mesh, with the empty bands raised by HSE06's shift. Tauc's line is fitted where α is 30,000 to 200,000 per cm, and no gap is given where it ends well below the cells' lowest transitions. The index is at 633 nm, from our DFT code's ε∞, with that spectrum's dispersion.", "check_against_measurements": {"summary": "Against measurements on dense films and bulk glasses of oxides and oxynitrides, this method's mean error, and its root-mean-square error in a change, were: density 1% low and 5% (45 cases); Young's modulus 18% low and 21% (29 cases); index 1% high and 3% (34 cases); dielectric constant κ 3% low and 37% (76 cases); Tauc gap 13% low and 23% (31 cases, and 1 with no value). Over amorphous materials of all sorts, they were 1% high and 2% for 50 bond lengths, and 1% high and 13% for 53 coordination numbers. No formation energy or thermal conductivity was compared. Those cases had ε∞ from VASP's finite field at one k-point, so the index and κ with our DFT code's ε∞ haven't been compared with measurements.", "properties": {"density": {"bar": "met", "least_change_taken_as_resolved": "12%"}, "Young's modulus": {"bar": "missed, with an error in a change of 21% (23% among films), against a bar of 11% and 64% for predicting no change", "least_change_taken_as_resolved": "26%"}, "refractive index": {"bar": "missed, with an error in a change of 4.1% among films, against a bar of 3.5% and 19% for predicting no change", "least_change_taken_as_resolved": "7%"}, "dielectric constant κ": {"bar": "missed, with an error in a change of 37% (45% among films), against a bar of 15% and 90% for predicting no change", "least_change_taken_as_resolved": "57%"}, "mean bond length": {"bar": "missed, with an error in a change of 2.7% among films, against a bar of 2% and 22% for predicting no change", "least_change_taken_as_resolved": "4%"}, "mean coordination number": {"bar": "missed, with an error in a change of 13% (15% among films), against a bar of 10% and 69% for predicting no change", "least_change_taken_as_resolved": "17%"}}}, "atoms_in_the_cell": {"Ga": 8, "O": 64, "Sn": 26}, "density_g_per_cm3": 6.296, "youngs_modulus_gpa": 137.138, "mean_coordination": 5.5, "mean_bond_length_angstrom": 2.03, "formation_energy_ev_per_atom": -1.804, "static_dielectric_constant": 13.764, "refractive_index": 2.082, "bulk_modulus_gpa": 121.516, "shear_modulus_gpa": 52.267, "electronic_dielectric_constant": 4.132, "hse06_gap_between_levels_at_gamma_ev": 2.254, "failures": [], "structure_from_the_learned_potential": {"cubic_cell_side_angstrom": 10.732, "positions_angstrom": {"Ga": [[5.966, 2.823, 6.294], [9.842, 4.795, 8.164], [1.743, 6.377, 8.799], [5.097, 7.201, 2.334], [3.002, 1.222, 5.301], [3.695, 8.25, 10.61], [9.306, 6.103, 5.723], [2.557, 5.793, 2.076]], "O": [[6.457, 0.592, 8.941], [3.494, 8.116, 6.546], [9.379, 4.155, 0.719], [9.215, 6.253, 2.443], [8.373, 3.874, 8.856], [3.961, 10.554, 4.49], [6.871, 4.061, 1.978], [9.714, 4.367, 6.257], [6.355, 9.575, 6.01], [3.028, 0.674, 1.676], [1.825, 0.333, 6.517], [10.064, 8.308, 1.189], [8.694, 1.369, 2.325], [3.907, 4.454, 6.176], [6.952, 0.975, 4.629], [2.756, 5.902, 4.002], [0.928, 8.644, 6.527], [8.174, 6.353, 10.294], [4.589, 1.544, 6.423], [1.505, 10.678, 9.283], [0.899, 6.314, 1.676], [7.838, 6.527, 4.836], [9.777, 1.092, 5.322], [3.489, 2.483, 4.002], [7.394, 2.185, 0.004], [1.301, 2.64, 0.502], [10.401, 8.478, 9.367], [9.219, 9.25, 5.981], [4.253, 10.013, 8.21], [5.936, 0.933, 2.289], [10.128, 9.438, 3.551], [8.94, 0.043, 7.97], [5.713, 4.999, 10.296], [1.439, 2.956, 5.554], [7.706, 9.864, 0.365], [0.212, 5.713, 9.574], [2.314, 8.068, 9.265], [6.729, 7.056, 1.595], [7.454, 9.289, 3.238], [9.348, 6.62, 7.485], [3.316, 4.148, 2.156], [1.557, 0.446, 3.957], [0.421, 2.842, 2.908], [3.071, 5.068, 8.814], [4.412, 1.51, 10.387], [5.567, 3.38, 8.035], [7.251, 8.505, 8.564], [0.116, 6.585, 4.772], [5.011, 7.429, 9.369], [5.425, 5.868, 3.551], [8.621, 3.642, 3.882], [5.794, 6.432, 7.046], [6.014, 3.506, 4.58], [5.209, 9.282, 0.324], [2.259, 8.978, 1.023], [2.788, 2.307, 8.257], [0.543, 3.502, 8.212], [10.549, 0.169, 1.177], [3.761, 6.797, 1.126], [1.476, 5.909, 6.99], [7.585, 2.041, 6.883], [9.948, 1.743, 9.888], [1.757, 8.379, 3.818], [4.571, 8.778, 3.008]], "Sn": [[5.832, 10.122, 3.961], [8.161, 1.755, 8.855], [1.166, 1.953, 9.351], [8.02, 0.188, 6.136], [5.454, 8.376, 7.421], [10.089, 2.291, 1.175], [4.176, 4.393, 4.189], [0.631, 9.515, 10.726], [5.052, 5.319, 8.486], [7.444, 4.253, 10.69], [4.634, 1.415, 8.446], [9.154, 8.616, 7.905], [6.0, 0.502, 0.298], [2.226, 3.954, 7.119], [2.384, 9.519, 7.698], [2.028, 7.141, 5.471], [9.929, 6.179, 0.514], [2.811, 9.88, 2.891], [10.295, 3.005, 4.835], [6.81, 7.978, 10.514], [7.132, 2.384, 3.166], [10.671, 7.57, 3.06], [7.473, 5.576, 3.198], [8.836, 10.043, 2.057], [2.354, 2.368, 2.315], [0.311, 10.213, 5.236]]}}, "structure_relaxed_by_dft": {"cubic_cell_side_angstrom": 10.718, "positions_angstrom": {"Ga": [[5.959, 2.83, 6.284], [9.823, 4.787, 8.15], [1.733, 6.367, 8.792], [5.099, 7.203, 2.334], [2.969, 1.247, 5.301], [3.686, 8.25, 10.599], [9.296, 6.097, 5.71], [2.567, 5.782, 2.062]], "O": [[6.451, 0.584, 8.924], [3.487, 8.1, 6.537], [9.364, 4.141, 0.729], [9.202, 6.24, 2.449], [8.356, 3.861, 8.847], [3.937, 10.541, 4.511], [6.856, 4.053, 1.971], [9.719, 4.356, 6.234], [6.338, 9.573, 6.009], [3.047, 0.667, 1.671], [1.793, 0.333, 6.518], [10.044, 8.29, 1.177], [8.685, 1.367, 2.33], [3.912, 4.447, 6.164], [6.941, 0.987, 4.63], [2.746, 5.876, 3.995], [0.917, 8.625, 6.517], [8.158, 6.337, 10.279], [4.576, 1.551, 6.411], [1.496, 10.662, 9.27], [0.901, 6.291, 1.662], [7.804, 6.512, 4.845], [9.762, 1.094, 5.313], [3.493, 2.483, 3.978], [7.384, 2.173, 0.014], [1.307, 2.632, 0.487], [10.385, 8.464, 9.352], [9.196, 9.237, 5.964], [4.242, 10.004, 8.201], [5.923, 0.935, 2.296], [10.11, 9.407, 3.55], [8.943, 0.043, 7.965], [5.696, 4.995, 10.296], [1.46, 2.929, 5.552], [7.707, 9.853, 0.371], [0.202, 5.699, 9.565], [2.303, 8.063, 9.25], [6.738, 7.06, 1.597], [7.432, 9.293, 3.248], [9.33, 6.608, 7.477], [3.338, 4.139, 2.121], [1.535, 0.438, 3.943], [0.439, 2.843, 2.902], [3.07, 5.062, 8.807], [4.409, 1.525, 10.377], [5.564, 3.377, 8.038], [7.243, 8.497, 8.552], [0.121, 6.571, 4.757], [5.001, 7.424, 9.358], [5.418, 5.864, 3.55], [8.616, 3.638, 3.868], [5.793, 6.426, 7.035], [6.013, 3.507, 4.563], [5.203, 9.283, 0.321], [2.249, 8.967, 1.027], [2.786, 2.298, 8.249], [0.538, 3.492, 8.195], [10.544, 0.169, 1.187], [3.766, 6.793, 1.115], [1.474, 5.896, 6.976], [7.583, 2.047, 6.879], [9.932, 1.726, 9.877], [1.766, 8.349, 3.797], [4.568, 8.782, 3.003]], "Sn": [[5.809, 10.128, 3.969], [8.148, 1.749, 8.848], [1.156, 1.947, 9.327], [8.008, 0.196, 6.132], [5.442, 8.368, 7.412], [10.081, 2.283, 1.176], [4.176, 4.386, 4.177], [0.627, 9.501, 10.714], [5.05, 5.317, 8.481], [7.427, 4.242, 10.675], [4.631, 1.415, 8.433], [9.143, 8.604, 7.888], [5.986, 0.505, 0.306], [2.234, 3.947, 7.116], [2.373, 9.509, 7.687], [2.026, 7.127, 5.461], [9.907, 6.155, 0.517], [2.803, 9.868, 2.895], [10.296, 2.999, 4.819], [6.81, 7.974, 10.501], [7.126, 2.384, 3.158], [10.67, 7.55, 3.041], [7.464, 5.556, 3.204], [8.826, 10.028, 2.067], [2.371, 2.37, 2.281], [0.299, 10.197, 5.228]]}}, "run_times": ["r²SCAN response to a field in our DFT code, 4 runs (98 atoms): 25 to 29 s each on one H100."]}